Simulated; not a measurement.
{"formula": "TaRhPdPt", "space_group": "I-4m2", "property": "orbital make-up of the electronic states", "method": {"name": "r²SCAN, with Löwdin's projections of the states", "program": "our DFT code", "known_error": "In our tests on 61 crystals, our DFT code and VASP agreed within 0.05 eV on a centre and 1 point on a share nine times in ten, but another choice of orbitals often changes a share by 10 to 60% of itself, and typically moves a centre by 0.1 eV, or by 0.3 for an early metal's d and 0.7 for a metal's p."}, "notes": ["Our DFT code projects the states on free atoms' orbitals, made orthogonal by Löwdin's method, and our own script averages over energy, so counts and shares are approximate.", "A shell's centre is the mean energy of the middle 80% of its filled states, over all its element's atoms, and its marks are the means around their 10% and 90% points. Its count includes its share of the bonds, so a formally empty shell has one too.", "Energies are from the Fermi level, and states are counted down to −12 eV, or −17 for Ta 5d. A shell may have gaps between its marks, so its centre is a mean and needn't be a level. Weight in a distant band can pull a mark far out, and the centre too.", "Densities of states are of both spins, and are converged to about 5%, except beside narrow peaks and in dips. Those at the Fermi level are averaged over about 0.1 eV, so beside a steep edge they take in its tail.", "The rest of the states lies in shells that aren't named, such as most elements' outer s, or in no orbital, as between the atoms. Most metals' empty p shells aren't projected on, so their neighbours' counts and shares take in part of that weight.", "These states are calculated without spin–orbit coupling, which would split Pt 5d and Ta 5d."], "values": {"filled_shells": {"Ta 5d": {"electrons_per_atom": 3.7, "centre_eV": -3.23, "lower_mark_eV": -5.8, "upper_mark_eV": -0.7}, "Rh 4d": {"electrons_per_atom": 8.3, "centre_eV": -2.6, "lower_mark_eV": -5.3, "upper_mark_eV": -0.7}, "Pd 4d": {"electrons_per_atom": 9.2, "centre_eV": -3.47, "lower_mark_eV": -5.6, "upper_mark_eV": -1.1}, "Pt 5d": {"electrons_per_atom": 8.8, "centre_eV": -3.87, "lower_mark_eV": -5.7, "upper_mark_eV": -1.3}}, "states_at_the_fermi_level_per_eV_per_atom": 0.55, "mean_states_per_eV_per_atom_in_ranges_from_the_fermi_level": {"−1.5 to 0 eV": 1.0, "−0.3 to 0 eV": 0.55, "0 to 0.3 eV": 0.51, "0 to 1.5 eV": 0.46}, "shares_at_the_fermi_level_percent": {"Rh 4d": 27, "Ta 5d": 23, "Pd 4d": 17, "Pt 5d": 14, "the rest": 19}, "states_at_the_fermi_level_per_eV_per_atom_of_its_element": {"Ta 5d": 0.5, "Rh 4d": 0.59, "Pd 4d": 0.37, "Pt 5d": 0.32}}, "structure": {"cell": {"a": 3.949, "c": 7.748}, "sites": [["Ta", "2a", 0, 0, 0], ["Rh", "2c", 0, 0.5, 0.25], ["Pd", "2b", 0, 0, 0.5], ["Pt", "2d", 0, 0.5, 0.75]], "relaxed_in": "r²SCAN", "starting_structure": "a calculated one from the Alexandria database"}, "ground_state": {"method": "r²SCAN", "program": "our DFT code", "energy_above_hull_meV_per_atom": 39, "magnetic_order": "none"}, "notes_on_the_results": {"notes": ["Within 1.5 eV of the Fermi level the density of states, per eV and atom and averaged over about 0.1 eV, is highest (1.23) at −0.70 eV. Within 1.5 eV of the Fermi level it is lowest (0.33) at +0.75 eV."]}, "run_times": {"this_property": ["Our DFT code, r²SCAN single point with density of states (4 atoms, 10×10×10 k-mesh, 19×19×19 k-mesh for the density of states): 49 s on 4 vCPUs (AMD EPYC)."]}}